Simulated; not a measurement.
{"formula": "Pb2NiPuO8", "space_group": "Cmmm", "property": "electric field gradients and quadrupole couplings", "method": {"name": "r²SCAN+U (U = 2.4 eV on Ni and 1 eV on Pu)", "program": "our DFT code", "known_error": "In our tests on 74 crystals, none a known magnet or with a U, 83 quadrupole couplings lay typically 10% from the measured ones, but small ones can be far off, and in four salts with nearly degenerate d orbitals Fe's Mössbauer splittings were mostly 1.6 to 3 times too large."}, "notes": ["The gradients are for atoms at rest. Vzz is the tensor's principal value of largest size. A coupling is the size of eQVzz/h, for the isotope's tabulated quadrupole moment Q (Stone, IAEA, INDC(NDS)-0833, 2021). A site's number counts its element's sites in the structure's order.", "Spin–orbit coupling is left out, which can move the gradients at and beside Pb and Pu. In our tests it moved some heavy elements' by next to nothing, and Bi's in Bi₂Se₃ by over half.", "The gradient at Ni is less sure than the known error says. In our repeats of gradients over 0.3 × 10²¹ V/m² that passed our other checks, our DFT code's and VASP's sizes differed by over a quarter at 17 of 48 sites of Ni and 12 of 44 of Ir, against 4% of all others.", "We haven't compared a gradient at Pb with measurement, so the known error doesn't cover it.", "The gradients are those of the magnetic state, whose order, uneven filling of the orbitals or slight distortion can give a site a gradient or an asymmetry that the structure's symmetry forbids. Where it makes a site's atoms differ, the largest is given. An NQR line leaves out the hyperfine field of that order, which would split it.", "The remaining notes are on the crystal's structure and ground state.", "In our tests on oxides, the gap in r²SCAN with a U missed measured ones by 0.5 eV on average, and was about as often too wide as too narrow.", "r²SCAN+U can choose the wrong magnetic order, or give one to a crystal that really has none."], "caution": "Some of these results are doubtful; see the notes after them.", "values": {"sites": {"Pb": {"Vzz_1e21_V_per_m2": 25.9, "asymmetry": 0.55}, "Ni": {"Vzz_1e21_V_per_m2": 2.06, "asymmetry": 0.65, "isotope": "61Ni", "quadrupole_coupling_size_MHz": 8.07, "highest_NQR_line_MHz": 4.31}, "Pu": {"Vzz_1e21_V_per_m2": null}, "O1": {"Vzz_1e21_V_per_m2": -13.4, "asymmetry": 0.08, "Vzz_axis": "along b", "isotope": "17O", "quadrupole_coupling_size_MHz": 8.32, "highest_NQR_line_MHz": 2.49}, "O2": {"Vzz_1e21_V_per_m2": -8.23, "asymmetry": 0.19, "Vzz_axis": "along b", "isotope": "17O", "quadrupole_coupling_size_MHz": 5.09, "highest_NQR_line_MHz": 1.52}, "O3": {"Vzz_1e21_V_per_m2": 5.56, "asymmetry": 0.84, "Vzz_axis": "at 16° to its shortest bond (to Pu)", "isotope": "17O", "quadrupole_coupling_size_MHz": 3.44, "highest_NQR_line_MHz": 0.935}}}, "structure": {"cell": {"a": 7.084, "b": 7.116, "c": 6.416}, "sites": [["Pb", "4k", 0, 0, 0.242], ["Ni", "2b", 0.5, 0, 0], ["Pu", "2c", 0.5, 0, 0.5], ["O", "4g", 0.2049, 0, 0], ["O", "4h", 0.1926, 0, 0.5], ["O", "8n", 0, 0.3166, 0.261]], "relaxed_in": "r²SCAN+U (U = 2.4 eV on Ni and 1 eV on Pu)", "starting_structure": "a calculated one from the Alexandria database"}, "ground_state": {"method": "r²SCAN+U", "program": "our DFT code", "energy_above_hull_meV_per_atom": 111, "magnetic_order": "antiferromagnetic"}, "notes_on_the_results": {"notes": ["In 10²¹ V/m², Vzz comes out as +32.6 (asymmetry 0.85) at Pu. That isn't given as a value, since the f shell may be partly filled, and this calculation can't be relied on for which of its orbitals are filled.", "By Löwdin's projections, O1's p orbital along the axis of Vzz holds 1.88 electrons, and the two across it 1.55 each on average; O2's p orbital along the axis of Vzz holds 1.77 electrons, and the two across it 1.56 each on average; O3's p orbital along the axis of Vzz holds 1.48 electrons, and the two across it 1.66 each on average. These counts move charge from anions to cations, so they compare only between sites with like neighbours, and to about 0.03 electron. In our tests such counts followed large changes of a gradient, but not always those of about 10%.", "Where the asymmetry is near 1, Vzz's sign and axis say little.", "The remaining notes are on the crystal's structure and ground state.", "The crystal's relaxation began in space group C2/m with 12 atoms in the primitive cell, and ended within 0.03 Å of the higher symmetry of space group Cmmm.", "The ground state's moments on plutonium are the spins alone, without the orbital moments that spin–orbit coupling brings. The real moments on plutonium, and their order, may be quite different, or they may vanish.", "The electrons with a U may settle in several states, and this is the lowest that a search found in this cell."]}, "run_times": {"this_property": ["Our DFT code, r²SCAN+U single point with electric field gradients (24 atoms, 128 k-points, spin-polarised): 1.9 min on 16 vCPUs (Intel Xeon).", "Our DFT code, r²SCAN+U single point (24 atoms, 128 k-points, spin-polarised): 2.6 min on 16 vCPUs (Intel Xeon).", "Together these used 71 vCPU-minutes."]}}